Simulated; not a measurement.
{"material": "amorphous SiO₂/largely crystalline HfO₂ with an oxide layer of 75% Sc and 25% Al", "family": "dipole layers between amorphous silica and largely crystalline hafnia", "design": {"dopant": "Sc", "codopant": "Al", "share": 25}, "added_cations_1e14_per_cm2": {"Al": 1.81, "Sc": 5.44}, "method": "Learned potentials made this structure. NEP89 quenched the two films, and PET-MAD relaxed them, and then, with every mass set to 25 u, melted the middle of the stack at 5000 K, held it at 3200 K for 4.5 ps, cooled it to 1400 K in 9 ps and then to 100 K, and relaxed it. r²SCAN at 500 eV (PAW, Γ point, dipole correction) then relaxed it for up to 12 steps, towards 0.12 eV/Å. Atoms tagged 0 stayed where the potentials put them, and those tagged 2 moved as one body. The undoped stacks' and crystalline oxides' values were calculated beforehand in the DFT code, with the same PAW files. A threshold shift is the vacuum step of a blank, which is the same stack with a layer of HfO₂, less this stack's.", "check_against_measurements": "This method missed its check: for six elements, differences between mean shifts were 0.32 V off, where 0.25 was allowed and predicting no change gives 0.44. That supports a large change's direction, and not its size. The other quantities are unchecked. Measured with Al alone, in other stacks: +40 mV for each 10¹⁴/cm² (Suarez-Segovia et al., IEEE Electron Device Letters), and +0.12 V for 0.56 nm of its oxide (Zheng et al., IEEE Transactions on Electron Devices, 2022). Measured with Sc alone, in other stacks: −0.05 V for a whole film of its oxide, with fixed charge taken out (Adachi et al., ECS Transactions 11(4), 157, 2007).", "limits": "There is no silicon channel, gate metal or fixed charge, and the layer was put at the interface by hand. The potentials have no explicit long-range electrostatics. PET-MAD's energies favour large dipoles more than r²SCAN's do, so it probably exaggerates differences between layers. The slab's free faces can set its gap. The melt's height is fixed by an assumed volume for each oxide, which the added thickness mostly repeats.", "note": "This is one small glass. Its step scatters from glass to glass by 0.6 to 1.2 V, depending on the layer, so only the mean of many is a prediction. A state's shares are as the DFT code divides it among the atoms, and another division would give other shares.", "zero_of_the_shifts": "The blank only adds HfO₂ to HfO₂, which should shift nothing, yet its vacuum step lies 0.26 ± 0.05 V from that of the stack with no layer, for an unknown cause. So the zero of these shifts is unsure by about that much, and those from the blank were mostly more negative than the measured ones. This layer's mean shift is negative from the blank and positive from the stack with no layer, so the calculation doesn't show which way it moves a threshold.", "threshold_shift_of_all_cells_V": {"mean": -0.063, "standard_error": 0.067, "cells": 127, "mean_from_the_stack_with_no_layer": 0.198}, "r2SCAN": {"vacuum_step_hafnia_less_silica_eV": -0.818, "slab_gap_eV": 4.442, "highest_filled_state_shares": {"O": 0.94, "Si": 0.0, "Hf": 0.04, "Al": 0.0, "Sc": 0.03}, "lowest_empty_state_shares": {"O": 0.41, "Si": 0.01, "Hf": 0.53, "Al": 0.0, "Sc": 0.05}, "threshold_shift_V": -0.801, "largest_force_left_eV_per_angstrom": 0.087, "dopants": {"Al": {"effective_coordination_number": 4.4, "oxygen_bond_angstrom": 1.816, "share_of_its_oxygens_on_Si": 0.33, "share_of_its_oxygens_on_Hf": 0.67}, "Sc": {"effective_coordination_number": 4.88, "oxygen_bond_angstrom": 2.069, "share_of_its_oxygens_on_Si": 0.32, "share_of_its_oxygens_on_Hf": 0.64}}, "Si_O_Si_bridges": 43, "oxygens_on_one_Si": 10, "O_O_bonds": 0}, "structure_from_the_learned_potentials": {"cell_angstrom": [10.5, 10.5, 29.0], "elements": "O O O O O O Si Si O Si Si O Si Si O O O Si O O O O O Si O Si O O O O O O Si O O Si Si Si O Si O O O O Si O O O Si O O Si Si Si O Si O O O Si O Si O O O Si O O O Si O O O Hf O Hf O O Hf O O O O O Hf Hf O O O O O O Hf O Hf O O O O Hf O O O O O O Hf Hf Hf Hf O O Hf O O O Hf Hf O O O Hf O O O Hf Hf Hf O Hf O O O Hf Hf O O Hf O O O O O Hf O Al Sc O O Sc O O O O O O O Al Sc O O Sc Sc Sc", "tags": "01001011010111000000111110000110010111011001010100001110001000111111111121122112221212221211211211112221111212112222212221212222212112111211211111111111111111111111", "positions_angstrom": [[6.141, 8.973, 7.549], [7.926, 3.573, 10.973], [9.391, 1.949, 9.309], [10.166, 5.298, 6.503], [1.053, 7.877, 10.181], [6.963, 2.756, 8.662], [8.316, 3.217, 9.445], [3.416, 8.407, 13.053], [1.742, 6.793, 5.731], [4.924, 8.913, 10.633], [8.683, 5.002, 7.109], [8.672, 0.264, 11.362], [8.594, 4.156, 12.336], [5.629, 7.18, 14.99], [5.403, 3.307, 6.704], [3.148, 7.397, 7.908], [1.824, 9.548, 8.232], [3.17, 6.574, 6.503], [3.683, 3.306, 8.682], [4.172, 9.455, 9.298], [6.319, 9.582, 11.058], [10.136, 3.575, 12.245], [0.871, 5.694, 11.602], [3.461, 3.383, 10.286], [5.205, 7.284, 10.486], [0.199, 6.823, 6.253], [8.494, 9.266, 6.825], [4.538, 7.1, 5.775], [6.724, 8.22, 5.254], [3.694, 2.153, 11.323], [4.646, 3.407, 13.468], [7.877, 6.436, 6.888], [0.592, 8.653, 8.819], [1.843, 3.6, 10.505], [10.077, 9.801, 9.302], [9.022, 0.409, 9.779], [1.909, 6.759, 10.969], [7.557, 9.799, 12.071], [7.638, 0.006, 9.063], [8.405, 7.068, 13.368], [6.628, 10.194, 16.134], [3.407, 5.007, 6.755], [8.854, 4.558, 8.682], [2.039, 3.603, 13.11], [5.357, 8.448, 6.192], [9.744, 7.213, 14.228], [4.016, 9.436, 6.534], [2.986, 1.308, 13.77], [8.147, 7.855, 6.043], [7.968, 3.675, 6.424], [6.979, 1.038, 6.716], [7.304, 10.127, 7.537], [3.471, 2.525, 12.898], [4.564, 5.895, 9.961], [7.05, 0.035, 13.433], [4.506, 4.257, 7.67], [0.11, 7.644, 7.655], [5.345, 5.358, 8.584], [8.21, 8.378, 12.419], [3.329, 9.028, 7.982], [9.567, 7.525, 5.275], [6.842, 2.643, 7.052], [4.515, 4.522, 10.853], [8.51, 2.748, 17.739], [3.918, 9.33, 11.83], [7.061, 0.648, 14.906], [2.938, 6.109, 9.908], [5.758, 7.678, 16.524], [8.473, 5.765, 12.375], [1.08, 4.12, 11.826], [2.786, 7.119, 12.285], [2.133, 9.007, 13.844], [10.337, 3.51, 23.744], [3.078, 9.28, 17.927], [10.24, 7.702, 20.0], [10.335, 10.2, 22.219], [5.086, 9.082, 21.932], [6.803, 5.189, 20.097], [5.055, 6.412, 19.669], [5.085, 6.36, 21.732], [5.086, 3.83, 21.922], [6.833, 3.511, 23.742], [3.414, 2.398, 19.859], [8.585, 9.085, 21.926], [5.129, 1.092, 19.643], [6.835, 4.949, 22.213], [10.338, 6.316, 23.684], [10.333, 1.067, 23.696], [10.217, 4.181, 16.108], [1.584, 9.08, 21.927], [0.022, 5.196, 19.992], [1.973, 5.367, 17.962], [1.584, 7.608, 23.316], [3.301, 10.402, 20.026], [3.326, 3.761, 18.415], [8.586, 3.835, 21.93], [9.182, 0.288, 17.775], [8.661, 8.108, 18.005], [8.546, 5.231, 18.257], [8.493, 3.332, 15.662], [5.093, 1.109, 21.735], [8.585, 6.362, 21.73], [3.332, 8.756, 23.746], [6.944, 10.485, 20.026], [3.295, 5.166, 20.11], [2.831, 8.09, 16.253], [6.888, 4.003, 18.365], [1.585, 2.361, 23.321], [8.493, 6.702, 19.585], [5.085, 7.609, 23.319], [3.529, 0.232, 16.357], [5.049, 2.282, 17.789], [10.338, 4.947, 22.213], [3.336, 6.314, 23.688], [1.59, 6.357, 21.73], [10.334, 8.757, 23.743], [3.335, 10.194, 22.218], [10.308, 9.162, 18.548], [6.835, 6.317, 23.687], [6.836, 8.758, 23.745], [8.586, 1.115, 21.735], [1.551, 1.382, 19.634], [1.587, 3.828, 21.926], [3.607, 7.64, 19.124], [3.337, 3.508, 23.743], [3.336, 4.946, 22.213], [8.584, 7.612, 23.315], [5.087, 2.363, 23.317], [3.338, 1.066, 23.687], [8.558, 1.324, 19.52], [1.581, 1.108, 21.738], [1.36, 7.998, 18.18], [6.818, 2.477, 19.697], [6.836, 10.2, 22.22], [1.489, 3.75, 15.261], [10.269, 10.45, 20.123], [6.875, 4.232, 16.266], [8.586, 2.362, 23.322], [3.26, 3.787, 16.189], [1.548, 2.825, 18.127], [6.84, 1.068, 23.695], [10.215, 2.459, 19.794], [0.707, 1.755, 15.531], [1.563, 6.553, 19.598], [4.715, 8.117, 13.985], [9.97, 0.6, 16.196], [3.193, 6.194, 16.424], [5.107, 10.139, 18.154], [8.565, 1.252, 15.241], [6.782, 8.841, 17.75], [5.004, 5.056, 18.11], [1.698, 5.787, 15.147], [8.043, 3.587, 13.736], [4.764, 5.801, 15.116], [6.615, 7.645, 19.42], [1.466, 0.03, 18.135], [0.286, 9.594, 15.815], [5.154, 0.806, 16.676], [5.139, 3.803, 15.269], [7.076, 6.94, 14.307], [5.943, 1.79, 15.259], [10.292, 3.949, 18.395], [2.075, 0.194, 15.065], [0.919, 7.777, 15.036]]}, "structure_after_r2SCAN": {"cell_angstrom": [10.5, 10.5, 29.0], "elements": "O O O O O O Si Si O Si Si O Si Si O O O Si O O O O O Si O Si O O O O O O Si O O Si Si Si O Si O O O O Si O O O Si O O Si Si Si O Si O O O Si O Si O O O Si O O O Si O O O Hf O Hf O O Hf O O O O O Hf Hf O O O O O O Hf O Hf O O O O Hf O O O O O O Hf Hf Hf Hf O O Hf O O O Hf Hf O O O Hf O O O Hf Hf Hf O Hf O O O Hf Hf O O Hf O O O O O Hf O Al Sc O O Sc O O O O O O O Al Sc O O Sc Sc Sc", "tags": "01001011010111000000111110000110010111011001010100001110001000111111111121122112221212221211211211112221111212112222212221212222212112111211211111111111111111111111", "positions_angstrom": [[6.141, 8.973, 7.549], [7.9, 3.505, 10.965], [9.391, 1.949, 9.309], [10.166, 5.298, 6.503], [1.061, 7.86, 10.166], [6.963, 2.756, 8.662], [8.316, 3.21, 9.44], [3.464, 8.299, 13.032], [1.742, 6.793, 5.731], [4.932, 8.867, 10.617], [8.683, 5.002, 7.109], [8.677, 0.192, 11.36], [8.579, 4.04, 12.338], [5.64, 7.005, 14.986], [5.403, 3.307, 6.704], [3.148, 7.397, 7.908], [1.824, 9.548, 8.232], [3.17, 6.574, 6.503], [3.683, 3.306, 8.682], [4.172, 9.455, 9.298], [6.374, 9.457, 10.974], [10.134, 3.515, 12.202], [0.856, 5.659, 11.577], [3.429, 3.343, 10.275], [5.157, 7.24, 10.473], [0.199, 6.823, 6.253], [8.494, 9.266, 6.825], [4.538, 7.1, 5.775], [6.724, 8.22, 5.254], [3.629, 2.074, 11.274], [4.663, 3.248, 13.386], [7.877, 6.436, 6.888], [0.592, 8.653, 8.819], [1.811, 3.567, 10.456], [10.077, 9.801, 9.302], [9.022, 0.405, 9.784], [1.899, 6.708, 10.926], [7.588, 9.658, 12.018], [7.638, 0.006, 9.063], [8.428, 6.957, 13.36], [6.605, 9.922, 16.077], [3.407, 5.007, 6.755], [8.854, 4.558, 8.682], [2.043, 3.552, 13.04], [5.357, 8.448, 6.192], [9.792, 7.036, 14.18], [4.016, 9.436, 6.534], [2.847, 1.306, 13.8], [8.147, 7.855, 6.043], [7.968, 3.675, 6.424], [6.979, 1.038, 6.716], [7.304, 10.127, 7.537], [3.425, 2.436, 12.854], [4.531, 5.849, 9.957], [6.991, -0.178, 13.367], [4.506, 4.257, 7.67], [0.11, 7.644, 7.655], [5.345, 5.358, 8.584], [8.276, 8.252, 12.372], [3.329, 9.028, 7.982], [9.567, 7.525, 5.275], [6.842, 2.643, 7.052], [4.476, 4.483, 10.857], [8.572, 2.383, 17.657], [3.983, 9.283, 11.862], [7.0, 0.391, 14.852], [2.904, 6.042, 9.852], [5.696, 7.458, 16.541], [8.413, 5.638, 12.392], [1.065, 4.081, 11.786], [2.824, 7.049, 12.21], [2.17, 8.878, 13.812], [10.357, 3.09, 23.644], [3.096, 8.943, 17.828], [10.257, 7.304, 19.896], [10.355, 9.78, 22.118], [5.106, 8.662, 21.831], [6.803, 4.79, 19.996], [5.079, 6.026, 19.565], [5.105, 5.94, 21.632], [5.106, 3.411, 21.822], [6.853, 3.091, 23.641], [3.439, 2.006, 19.782], [8.605, 8.666, 21.826], [5.144, 0.733, 19.556], [6.855, 4.529, 22.112], [10.358, 5.896, 23.584], [10.353, 0.647, 23.595], [10.27, 3.96, 16.081], [1.604, 8.661, 21.827], [0.062, 4.797, 19.908], [1.981, 4.993, 17.88], [1.604, 7.188, 23.216], [3.31, 9.99, 19.93], [3.354, 3.388, 18.338], [8.606, 3.416, 21.83], [9.138, -0.109, 17.698], [8.656, 7.733, 17.928], [8.57, 4.849, 18.192], [8.598, 3.032, 15.609], [5.113, 0.69, 21.634], [8.605, 5.943, 21.629], [3.352, 8.336, 23.646], [6.97, 10.06, 19.874], [3.327, 4.776, 20.01], [2.829, 7.781, 16.145], [6.915, 3.611, 18.279], [1.605, 1.942, 23.22], [8.496, 6.327, 19.494], [5.105, 7.19, 23.218], [3.499, -0.074, 16.266], [5.07, 1.953, 17.729], [10.358, 4.527, 22.112], [3.356, 5.894, 23.588], [1.61, 5.938, 21.63], [10.354, 8.338, 23.643], [3.355, 9.775, 22.118], [10.317, 8.774, 18.449], [6.855, 5.897, 23.587], [6.856, 8.339, 23.644], [8.606, 0.695, 21.635], [1.57, 0.996, 19.548], [1.607, 3.408, 21.826], [3.654, 7.219, 18.901], [3.357, 3.088, 23.643], [3.356, 4.526, 22.113], [8.604, 7.193, 23.214], [5.107, 1.943, 23.217], [3.358, 0.646, 23.587], [8.587, 0.938, 19.443], [1.601, 0.688, 21.637], [1.384, 7.633, 18.099], [6.849, 2.08, 19.614], [6.856, 9.781, 22.119], [1.533, 3.526, 15.209], [10.286, 10.048, 20.026], [6.938, 3.861, 16.202], [8.606, 1.942, 23.221], [3.308, 3.495, 16.113], [1.591, 2.446, 18.046], [6.86, 0.648, 23.595], [10.246, 2.064, 19.71], [0.569, 1.524, 15.5], [1.568, 6.167, 19.506], [4.732, 7.934, 13.966], [9.901, 0.287, 16.135], [3.27, 5.917, 16.447], [5.079, 9.827, 18.064], [8.511, 0.966, 15.177], [6.808, 8.583, 17.773], [5.032, 4.695, 17.994], [1.753, 5.523, 15.12], [8.074, 3.385, 13.712], [4.836, 5.584, 15.077], [6.629, 7.271, 19.355], [1.47, -0.331, 18.04], [0.292, 9.33, 15.751], [5.119, 0.5, 16.589], [5.186, 3.573, 15.196], [7.116, 6.89, 14.329], [5.841, 1.494, 15.167], [10.333, 3.575, 18.316], [2.001, 0.035, 15.024], [1.012, 7.53, 14.973]]}, "run_times": ["melt and quench of 2 cells with the learned potential PET-MAD, 64 runs (164 atoms): 2,057 to 5,938 s each on 4 vCPUs (AMD EPYC, Intel Xeon).", "r²SCAN relaxation, 128 runs (164 atoms): 103 to 852 s each on 16 vCPUs (AMD EPYC, Intel Xeon).", "HSE06 single point, 4 runs (164 atoms): 403 to 654 s each on 16 vCPUs (AMD EPYC)."]}